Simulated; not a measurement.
{"formula": "Ba3MnS5", "space_group": "I4/mcm", "property": "refractive index and optical absorption", "method": {"name": "r²SCAN+rVV10 by independent particles, moved to HSE06's gap, without excitons, local fields, phonons or spin–orbit coupling", "program": "dft", "known_error": "We have no test on magnets, and in our tests on 54 other crystals with direct gaps over 1.2 eV, it missed the refractive index measured below the gap by 3% on average."}, "notes": ["In a magnet one shift for all transitions is crude, and those within an ion's own shell, which colour many such crystals, are missing.", "HSE06 can hold up moments and open a false gap in a compound that is really a metal, as many with one d electron or a mixed valence are.", "The onsets share the error of HSE06's gap. In our tests on 44 magnetic insulators of 3d metals, HSE06 missed the measured gap, mostly an edge of absorption, by 0.7 eV on average, and was usually too wide.", "Coordinates of k are in the reciprocal axes of the conventional cell.", "The remaining notes are on the crystal's structure and ground state.", "Without a U, the gap in r²SCAN+rVV10 of a compound with moments on an open d shell can be several times too narrow.", "r²SCAN+rVV10 can choose the wrong magnetic order, or give one to a crystal that really has none."], "caution": "Some of these results are doubtful; see the notes after them.", "values": {"refractive_index_at_long_wavelengths": 2.76, "electronic_permittivity": 7.63, "refractive_index_at_589_nm": 2.36, "refractive_index_at_589_nm_by_polarisation": {"across c": 2.37, "along c": 2.34}, "birefringence_at_long_wavelengths": 0.248, "birefringence_at_589_nm": 0.035, "abbe_number": null, "onset_of_direct_absorption_at_1_per_μm_eV": 1.04, "onset_above_band_gap_eV": 0.08, "onset_of_direct_absorption_at_10_per_μm_eV": 1.28, "direct_absorption_at_589_nm_per_μm": 15, "efficiency_of_an_ideal_solar_cell_0.5_μm_thick_by_direct_absorption_percent": 28.1}, "structure": {"cell": {"a": 8.316, "c": 13.889}, "sites": [["Ba", "4a", 0, 0, 0.25], ["Ba", "8h", 0.1626, 0.6626, 0], ["Mn", "4b", 0, 0.5, 0.25], ["S", "4c", 0, 0, 0], ["S", "16l", 0.1412, 0.6412, 0.3505]], "relaxed_in": "r²SCAN+rVV10", "starting_structure": "a calculated one from the Open Quantum Materials Database"}, "ground_state": {"method": "r²SCAN+rVV10", "program": "dft", "energy_above_hull_meV_per_atom": 51, "magnetic_order": "antiferromagnetic"}, "notes_on_the_results": {"notes": ["Every transition is moved up by 0.50 eV, which makes the least direct gap 1.04 eV, as in HSE06. The band gap in HSE06 is 0.96 eV, and without phonons nothing is absorbed between the two.", "The transition across r²SCAN+rVV10's least direct gap, at a point near k = (0.29, 0.29, 0), is weak: its Kane energy 2|p|²/m is 0.04 eV, as a mean over polarisations (0.00 across c and 0.13 along c). No transition at that point up to 3.0 eV higher has a mean Kane energy of 1 eV.", "The polarisations' onsets lie close together: their spread, from where one reaches 1 per μm to where all do, is 0.07 eV.", "Up to 8 eV, the mean ε₂, smoothed, has 6 peaks, of which the lowest in energy and the most prominent are 5.7 at 1.6 eV, 3.7 at 3.5 eV, 6.0 at 5.1 eV and 7.3 at 6.5 eV.", "Light of 589 nm lies above the direct gap, so the index there is the real part of a complex one, which we haven't tested and which can change fast with the wavelength. The mean index rises by 0.1476 from 656 to 486 nm, for an Abbe number of 9.1, which doesn't count, since the crystal absorbs at or near those wavelengths.", "Sunlight (AM1.5G) offers 50.4 mA/cm² above the band gap of 0.96 eV, of which a film 500 nm thick on a mirror, with no reflection at its front, absorbs 45.6 by direct transitions. With only the radiative loss of a perfect absorber with that gap, a film's efficiency would be 28.1%."]}, "run_times": {"this_property": ["HSE06 single point with band energies (18 atoms, 16 k-points, bands at 4 k-points, spin-polarised): 95 s on 16 vCPUs (AMD EPYC).", "PBEsol+U single point, 4 runs (18 atoms, 2×2×2 k-mesh, spin-polarised): 15 to 20 s each on 4 vCPUs (AMD EPYC), summing to 70 s.", "PBEsol+U search for the lowest filling of the orbitals (18 atoms, 2×2×2 k-mesh, spin-polarised, light settings): 13 s on 4 vCPUs (AMD EPYC).", "HSE06 single point with band energies (18 atoms, 16 k-points, bands at 4 k-points, spin-polarised): 5.7 min on 16 vCPUs (AMD EPYC).", "r²SCAN+rVV10 single point with independent-particle optics, 2 runs (18 atoms, 75 k-points, spin-polarised): 65 s (1 k-point for the optics, 68 empty bands) and 9.6 min (127 empty bands) on 16 vCPUs (AMD EPYC).", "Together these used 4.9 vCPU-hours."]}}